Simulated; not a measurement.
{"formula": "Na4PbS4", "space_group": "P-42_1c", "property": "orbital make-up of the electronic states", "method": {"name": "r²SCAN, with Löwdin's projections of the states", "program": "our DFT code", "known_error": "In our tests on 61 crystals, our DFT code and VASP agreed within 0.05 eV on a centre and 1 point on a share nine times in ten, but another choice of orbitals often changes a share by 10 to 60% of itself, and typically moves a centre by 0.1 eV, or by 0.3 for an early metal's d and 0.7 for a metal's p."}, "notes": ["Our DFT code projects the states on free atoms' orbitals, made orthogonal by Löwdin's method, and our own script averages over energy, so counts and shares are approximate.", "A shell's centre is the mean energy of the middle 80% of its filled states, over all its element's atoms, and its marks are the means around their 10% and 90% points. Its count includes its share of the bonds, so a formally empty shell has one too.", "Energies are from the valence-band top, and states are counted down to −17 eV. A shell may have gaps between its marks, so its centre is a mean and needn't be a level. Weight in a distant band can pull a mark far out, and the centre too.", "The shares of the highest filled and the lowest empty state are means over any states that are degenerate with them. Those within 0.3 eV can differ, since a flatter band nearby can outweigh that state.", "The rest of the states lies in shells that aren't named, such as most elements' outer s, or in no orbital, as between the atoms. Most metals' empty p shells aren't projected on, so their neighbours' counts and shares take in part of that weight.", "These states are calculated without spin–orbit coupling, which would split Pb 6p."], "caution": "The crystal's structure or ground state is in some doubt; see the notes after the results.", "values": {"filled_shells": {"Pb 6s": {"electrons_per_atom": 1.4, "centre_eV": -8.24, "lower_mark_eV": -12.4, "upper_mark_eV": -6.7}, "Pb 6p": {"electrons_per_atom": 1.9, "centre_eV": null, "lower_mark_eV": null, "upper_mark_eV": -1.9}, "S 3p": {"electrons_per_atom": 5.0, "centre_eV": -1.23, "lower_mark_eV": -3.0, "upper_mark_eV": -0.3}}, "shares_within_0.3_eV_of_the_valence_band_top_percent": {"S 3p": 98, "the rest": 2}, "shares_within_0.3_eV_of_the_conduction_band_bottom_percent": {"S 3p": 62, "Pb 6s": 26, "the rest": 12}, "shares_of_the_highest_filled_state_percent": {"S 3p": 99, "the rest": 1}, "shares_of_the_lowest_empty_state_percent": {"S 3p": 48, "Pb 6s": 15, "the rest": 37}}, "structure": {"cell": {"a": 7.882, "c": 7.016}, "sites": [["Na", "8e", 0.0927, 0.3045, 0.4703], ["Pb", "2a", 0, 0, 0], ["S", "8e", 0.0992, 0.7523, 0.8059]], "relaxed_in": "r²SCAN", "starting_structure": "a calculated one from the Open Quantum Materials Database"}, "ground_state": {"method": "r²SCAN", "program": "our DFT code", "energy_above_hull_meV_per_atom": 9, "magnetic_order": "none"}, "notes_on_the_results": {"notes": ["Part of Pb 6p lies far down, among the s bands, which pull its lower mark down to −11.2 eV, and can pull its centre too, which comes out at −4.55 eV, so neither is given as a value.", "The remaining notes are on the crystal's structure and ground state.", "Spin–orbit coupling narrows the gap in r²SCAN little, if at all. In our tests on such compounds of Pb, Bi or Po, that gap was typically 20 to 30% narrower than HSE06's, which may itself be too wide."]}, "run_times": {"this_property": ["Our DFT code, r²SCAN single point with density of states (18 atoms, 4×4×4 k-mesh, 392-point k-mesh for the density of states): 34 s on 16 vCPUs (Intel Xeon)."]}}